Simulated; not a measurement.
{"formula": "LiInZrS4", "space_group": "Imma", "property": "spin–orbit splittings at the band edges", "method": {"name": "r²SCAN with spin–orbit coupling", "program": "dft", "known_error": "In our tests on 11 semiconductors with no atom heavier than tellurium, r²SCAN's split-off energies were typically 5% under the measured ones (in Carrier and Wei, arXiv:cond-mat/0403409), while its gaps are usually too narrow, and its spin splittings have had only one test against measurement (Sakano et al., arXiv:1205.3005)."}, "notes": ["The bands, and so the gap, were made self-consistent with spin–orbit coupling, with no atom moved.", "The crystal has an inversion, which with time reversal keeps every level twofold, so no band's spins are split.", "The remaining notes are on the crystal's structure and ground state.", "The gap in r²SCAN is typically 20 to 30% too narrow, by our tests."], "structure": {"cell": {"a": 7.483, "b": 7.553, "c": 10.925}, "sites": [["Li", "4e", 0, 0.25, 0.6202], ["In", "4a", 0, 0, 0], ["Zr", "4c", 0.25, 0.25, 0.25], ["S", "8h", 0, 0.0161, 0.2498], ["S", "8i", 0.2371, 0.25, 0.0121]], "relaxed_in": "r²SCAN", "starting_structure": "a calculated one from the Alexandria database"}, "values": {"r²SCAN_gap_without_the_coupling_eV": 1.61, "r²SCAN_gap_with_the_coupling_eV": 1.61, "valence_top_at": "Γ", "conduction_bottom_at": "Γ", "valence_spin_splitting_meV": 0, "valence_spin_splitting_coefficient_α_eV_Å": 0, "conduction_spin_splitting_meV": 0, "conduction_spin_splitting_coefficient_α_eV_Å": 0}, "ground_state": {"method": "r²SCAN", "program": "dft", "energy_above_hull_meV_per_atom": 26, "magnetic_order": "none"}, "notes_on_the_results": {"notes": ["Without the coupling, neither edge is a threefold level that lies clear of the other bands, so no split-off energy is given."]}, "run_times": {"this_property": ["r²SCAN+SOC single point with band energies (14 atoms, 3×3×3 k-mesh, with a search for the band edges over many further k-points): 16 s on 16 vCPUs (Intel Xeon)."]}}